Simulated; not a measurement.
{"formula": "Sr4ZnGa3", "space_group": "Imm2", "property": "plasma frequency and Fermi velocity", "method": {"name": "r²SCAN", "program": "The DFT code and BoltzTraP2 26.3.1", "known_error": "In our tests on 28 metals, its plasma frequencies missed the measured ones by 13% in the median and were mostly too high, most of all in the magnets Fe and FeSn, at 1.7 and 2.6 times the measured."}, "notes": ["BoltzTraP2 interpolated the bands from 373 irreducible k-points. The sums over the Fermi surface are at 300 K, without spin–orbit coupling. The plasma frequency is Drude's, unscreened. All electrons are taken to have one mean free path λ, which isn't calculated. Correlations that make electrons heavier are left out."], "structure": {"cell": {"a": 4.458, "b": 4.668, "c": 23.932}, "sites": [["Sr", "2a", 0, 0, 0], ["Sr", "2a", 0, 0, 0.391], ["Sr", "2b", 0, 0.5, 0.1442], ["Sr", "2b", 0, 0.5, 0.7505], ["Zn", "2a", 0, 0, 0.546], ["Ga", "2a", 0, 0, 0.851], ["Ga", "2b", 0, 0.5, 0.2913], ["Ga", "2b", 0, 0.5, 0.6008]], "relaxed_in": "r²SCAN", "starting_structure": "a calculated one, made by putting other elements into a structure from the Materials Project or the Crystallography Open Database and relaxing it with the learned potential PET-OMat"}, "values": {"plasma_frequency_eV": 2.67, "rms_fermi_velocity_1e5_m_per_s": 3.06, "resistivity_times_mean_free_path_1e-16_ohm_m2": 22.3, "lowest_plasma_frequency_eV": 1.96, "highest_plasma_frequency_eV": 2.98, "resistivity_times_mean_free_path_along_best_axis_1e-16_ohm_m2": 18.0, "resistivity_times_mean_free_path_along_worst_axis_1e-16_ohm_m2": 41.9}, "ground_state": {"method": "r²SCAN", "program": "dft", "energy_above_hull_meV_per_atom": 42, "magnetic_order": "none"}, "notes_on_the_results": {"notes": ["The plasma frequency is 2.98 eV along b, 2.95 along a and 1.96 along c, with a root mean square of 2.67. On their own k-mesh, these sums have 0.91 states per eV and atom at the Fermi level.", "The resistivity times λ is 18.0 × 10⁻¹⁶ Ω m² along b, 18.2 along a and 41.9 along c, with a harmonic mean of 22.3.", "The remaining notes are on the crystal's structure and ground state.", "Another structure of this formula, one from Alexandria in space group Pmm2, lies 8 meV per atom below the crystal."]}, "run_times": {"this_property": ["r²SCAN single point with band energies (8 atoms, 200 k-points, bands at 67 k-points): 34 s on 4 vCPUs (AMD EPYC).", "r²SCAN single point with band energies, 4 runs (8 atoms, 200 k-points): from 15 s (bands at 320 k-points) to 25 s (bands at 373 k-points) on 16 vCPUs, summing to 87 s.", "BoltzTraP2, band interpolation and Boltzmann transport, 3 runs (8 atoms, 7 bands): from 3 s (67 irreducible k-points) to 4 s (373 irreducible k-points) on 4 vCPUs (Intel Xeon), summing to 10 s.", "Together these used 26 vCPU-minutes."]}}